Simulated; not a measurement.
{"formula": "BaCaMnTe3", "space_group": "Cmcm", "property": "surface energy and band edges", "of": {"face": "(1 3 0)", "termination": "Mn, with Ba at 0.51 Å beneath it as cut"}, "method": {"name": "r²SCAN+rVV10 on a slab, with HSE06 for the band edges that are marked so", "program": "dft", "known_error": "Magnets with a gap are untested, and on ten faces of other crystals ionisation energies were on average 0.8 eV too low in r²SCAN and 0.4 eV off in HSE06, and up to 1.7 and 1.1 too low."}, "notes": ["The slab was started in the crystal's magnetic order, and no other was tried at the face.", "The moments are sizes, for each element's outermost atoms, however deep those lie. Each is within a sphere whose radius is about 0.4 of its atom's shortest bond, so a change in that bond at the face changes the value by that alone.", "The cut breaks 5.1 Ba–Te (3.52 to 3.54 Å), 3.4 Ca–Te (3.19 Å) and 1.7 Mn–Te (2.77 Å) bonds per nm², for the two new faces together.", "The slab's atoms weren't shaken in DFT, so any distortion that orders the orbitals at the face may have been missed. In our tests with a U on six faces whose ions have a choice of orbitals, shaking lowered two surface energies, by 12 and 23%.", "The slab is bare and stoichiometric. A learned potential (PET-OMat) chose its cut and starting positions, from which r²SCAN+rVV10 relaxed it, with its middle held. A reconstruction may have been missed.", "The remaining notes are on the crystal's structure and ground state.", "Without a U, the gap in r²SCAN+rVV10 of a compound with moments on an open d shell can be several times too narrow.", "With spin–orbit coupling a gap in r²SCAN+rVV10 is usually too narrow, so it needn't be nearer the real one than the gap without.", "r²SCAN+rVV10 can choose the wrong magnetic order, or give one to a crystal that really has none."], "caution": "Some of these results are doubtful; see the notes after them.", "structure": {"cell": {"a": 4.559, "b": 15.016, "c": 11.677}, "sites": [["Ba", "4c", 0, 0.2487, 0.25], ["Ca", "4a", 0, 0, 0], ["Mn", "4c", 0, 0.532, 0.25], ["Te", "4c", 0, 0.9273, 0.25], ["Te", "8f", 0, 0.3604, 0.565]], "relaxed_in": "r²SCAN+rVV10", "starting_structure": "a calculated one from the Open Quantum Materials Database", "slab": {"atoms": 72, "thickness_A": 20.2, "surface_cell": {"a": 10.16, "b": 11.68, "gamma": 90.0}}}, "values": {"surface_energy_J_per_m2": 0.48, "ionisation_energy_eV": 4.49, "electron_affinity_eV": 2.91, "ionisation_energy_hse06_eV": 4.68, "electron_affinity_hse06_eV": 2.63, "gap_at_face_eV": 1.58, "tensile_surface_stress_averaged_over_directions_N_per_m": 0.4, "outer_atoms_move_out_from_slab_middle_A": {"Mn": -0.31}, "moment_within_spheres_of_topmost_atoms_μB": {"Mn": 4.26}, "their_moment_within_spheres_in_the_crystal_μB": {"Mn": 4.28}}, "ground_state": {"method": "r²SCAN+rVV10", "program": "dft", "energy_above_hull_meV_per_atom": 10, "magnetic_order": "antiferromagnetic"}, "notes_on_the_results": {"notes": ["Those differ slightly, which adds to the error of any difference between the runs, and can by itself fail a check.", "The values leave out spin–orbit coupling, which takes the crystal's gap from 1.58 to 1.37 eV, and can move both band edges.", "The remaining notes are on the crystal's structure and ground state.", "The ground state's band edges weren't searched for again with spin–orbit coupling, so its gap with that may be too wide."]}, "run_times": {"this_property": ["The learned potential PET-OMat, first guess at the structure, which DFT may not use (24 atoms): 7 s on 4 vCPUs (Intel Xeon).", "The learned potential PET-OMat, screening and relaxations of candidate slabs, 4 runs: from 6 s (at most 96 atoms) to 5.0 min (at most 96 atoms, 12 faces) on 16 vCPUs (AMD EPYC), summing to 7.8 min.", "r²SCAN+rVV10 relaxation in a fixed cell, 4 runs (spin-polarised, cell with vacuum): from 63 s (24 atoms, 6 k-points, 6 steps) to 3.4 min (72 atoms, 4 k-points, 5 steps) on 16 vCPUs (Intel Xeon), summing to 10 min.", "r²SCAN+rVV10 relaxation in a fixed cell, 4 runs (2 k-points, spin-polarised, cell with vacuum): from 2.8 min (120 atoms, 7 steps) to 9.8 min (192 atoms, 6 steps) on 32 vCPUs (Intel Xeon), summing to 29 min.", "r²SCAN+rVV10 single point, 11 runs (spin-polarised): from 13 s (24 atoms, 4 k-points, cell with vacuum) to 4.2 min (72 atoms, 4 k-points, cell with vacuum) on 16 vCPUs (Intel Xeon), summing to 16 min.", "r²SCAN+rVV10 single point, 3 runs (spin-polarised, cell with vacuum): from 4.0 min (192 atoms, 2 k-points) to 6.3 min (192 atoms, 3 k-points) on 32 vCPUs (Intel Xeon), summing to 16 min.", "r²SCAN+rVV10 single point with band energies, 3 runs (spin-polarised): from 20 s (24 atoms, 12 k-points, bands at 1 k-point) to 6.6 min (72 atoms, 4 k-points, bands at 12 k-points, cell with vacuum) on 16 vCPUs (Intel Xeon), summing to 12 min.", "r²SCAN+rVV10 single point with band energies, 2 runs (192 atoms, bands at 9 k-points, spin-polarised, cell with vacuum): 12 min (3 k-points) and 19 min (2 k-points) on 32 vCPUs.", "HSE06 single point with band energies (24 atoms, 12 k-points, bands at 1 k-point, spin-polarised): 55 s on 32 vCPUs (Intel Xeon).", "PBEsol+U single point (24 atoms, 4 k-points, spin-polarised): 16 s on 4 vCPUs (AMD EPYC).", "HSE06 single point (24 atoms, 12 k-points, spin-polarised): 8.9 min on 32 vCPUs (AMD EPYC).", "HSE06 single point, 2 runs (4 k-points, spin-polarised, cell with vacuum): 2.7 min (24 atoms) and 17 min (48 atoms) on 16 vCPUs (Intel Xeon).", "Together these used 64 vCPU-hours.", "These runs were for 4 cuts of its faces together."]}}